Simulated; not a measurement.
{"step": "SiClI3* → SiClI2* + I*", "face": "CoSi₂(110)", "about": "Part of a network of reactions for the thermal atomic layer deposition of CoSi2 on itself. The slab was cut from the crystal at rev-vdW-DF2's lattice (a = 5.349 Å), and is 7.6 Å thick, with its lowest 60% of atoms held and Co and Si outermost. In rev-vdW-DF2 its surface energy is 16% above that of the lowest face that was tried, (111), at chemical potentials midway between those of the film's equilibria with its two neighbouring solids. In rev-vdW-DF2's tests of this slab with Cl, CO and an adatom, a finer k-mesh than the energies' moved an energy of adsorption by up to 0.03 eV (1.8%), a wider cell (where the site was the same) by 0.02 eV (1.3%), and more held layers by 0.03 eV (1.8%), where the percentages are of those energies' mean size.", "method": "Plane-wave PAW DFT in our DFT code. rev-vdW-DF2 made the structures and vibrations, from starts that learned potentials proposed, and r²SCAN+rVV10, optB88-vdW and RPBE are single points on those structures. optB88-vdW is close kin to rev-vdW-DF2, so their agreement shows little, and RPBE has no dispersion, so it binds large fragments too weakly. A star marks what is adsorbed. Each fragment is alone in its cell on a clean face, where a film that grows is crowded and rough. Energies are electronic, with no zero-point energy unless they say so. The slab is Co30Si60, with its lowest 54 atoms held, in a cell of 1.21 nm² by 27.5 Å, with a dipole correction. Its k-mesh is 2×2 shifted for structures and 3×3 shifted for energies, which are extrapolated from a Gaussian smearing of 0.2 eV. Each energy had a search for lower electronic states. rev-vdW-DF2's also tested for a magnet, and the other methods have spin only where it found one. Wavenumbers are with the slab held still, so by the reduced mass the stretch of a bond to one of its atoms is too low, by up to about half where that atom is much the lighter. Reactants and products are each at their lowest found, and apart, from runs that aren't among those timed here. For a metal complex that any cycle doses, a whole silane, H2, O2, O3 and N2O, that is only among the forms in which it lands from the gas. Free molecules and solids were relaxed in rev-vdW-DF2 too, in cells and meshes of their own, and each method has one cutoff for them and the slab. Atoms count as bonded within 1.22 times the sum of their covalent radii plus 0.1 Å, and hollows of different stacking aren't told apart.", "search": "The learned potential PET-MAD began 18 scans and 40 guesses with the bonds half made, and refined the lowest, which it also tried at 24 other places. Another learned potential climbed from 32 copies of the lowest tops. DFT tried 3 of the lowest paths, and a lower one may exist. Moves between sites and conformers are taken to be faster than the step. One calculator jumped between all these structures, which is the likely cause of any warning on its trajectory's energy.", "known_errors": ["Against 15 barriers of small molecules on Ru, Rh, Ir and NiAl, derived from measurements (three are those of functionals that match molecular beams, one of them RPBE), the mean absolute error was 0.41 eV (46% of the mean size) in rev-vdW-DF2, 0.50 (55%) in r²SCAN+rVV10, 0.35 (39%) in optB88-vdW and 0.16 (18%) in RPBE. On average rev-vdW-DF2 put the 7 from the gas 0.56 eV (77%) too low, the 5 splittings on the surface 0.29 eV (31%) too low and the 3 recombinations 0.28 eV (22%) too high. In rev-vdW-DF2, 29 differences between them of over 0.2 eV (0.87 on average) were 58% off, and 86% had the right sign. So rev-vdW-DF2 missed our pass mark (0.2 eV and 25%, with differences under 50% off and 85% right in sign). RPBE met it. Trends between faces are barely tested. No measured case had a halogen, a precursor or a large ligand, or was on Mo or a silicide.", "A random 162 steps were searched again on PET-MAD alone, about three times as hard and from another seed. In rev-vdW-DF2 its top was over 0.1 eV lower (about 14% of a typical barrier) in 24, and that much higher in 11. Only 10 of the lower ones were converged saddles that lead to the products, and those were at most 0.5 eV lower.", "As a test of the program alone, VASP made r²SCAN+rVV10 single points on the same structures for 1099 steps of smaller fragments without spin. Its barriers differed from our DFT code's by a mean 0.004 eV (0.6% of their mean size), and by at most 0.03."], "outcome": "The top is a saddle that was converged on DFT's forces, with a negative curvature along its mode. DFT relaxations from its two sides gave the structures before and after it. Those could stop at 0.05 eV/Å, so either may be a shelf and no true minimum.", "top_above_the_reactants_eV": {"rev-vdW-DF2": 0.07, "r²SCAN+rVV10": 0.2, "optB88-vdW": 0.08, "RPBE": 0.15, "range": "0.13 eV, 104% of their mean size (0.13 eV without RPBE)"}, "top_above_the_free_molecule_eV": {"rev-vdW-DF2": -1.07, "r²SCAN+rVV10": -1.04, "optB88-vdW": -1.12, "RPBE": 0.32, "range": "1.44 eV, 162% of their mean size (0.08 eV without RPBE)", "signs": "differ, but only by RPBE's"}, "reaction_energy_eV": {"rev-vdW-DF2": -1.5, "r²SCAN+rVV10": -1.71, "optB88-vdW": -1.39, "RPBE": -1.3, "range": "0.41 eV, 28% of their mean size (0.32 eV without RPBE)", "signs": "agree"}, "rates": {"about": "By transition-state theory, at kT/h over the highest in free energy of the top and the two sides, with no tunnelling, diffusion or count of equivalent paths. Where two fragments meet, a constant is per site, and is to be multiplied by both coverages. The adsorbate's atoms vibrate harmonically on a rigid slab, with imaginary modes and those under 50 cm⁻¹ raised to that, which understates the entropy of what is loosely bound.", "°C": [200, 300, 400], "forward": {"rev-vdW-DF2_zero_point_change_to_the_top_eV": -0.02, "rev-vdW-DF2_prefactor_over_the_top_at_300_°C_per_s": "7.4e+12", "log10_rate_constant_per_s": {"rev-vdW-DF2": [12.3, 12.4, 12.5], "r²SCAN+rVV10": [10.9, 11.3, 11.6], "optB88-vdW": [12.2, 12.4, 12.5], "RPBE": [11.5, 11.8, 12.0], "range": [1.4, 1.1, 0.9], "range_without_RPBE": [1.4, 1.1, 0.9]}}, "backward": {"rev-vdW-DF2_zero_point_change_to_the_top_eV": -0.01, "rev-vdW-DF2_prefactor_over_the_top_at_300_°C_per_s": "5.7e+12", "log10_rate_constant_per_s": {"rev-vdW-DF2": [-3.9, -1.0, 1.1], "r²SCAN+rVV10": [-7.5, -3.9, -1.4], "optB88-vdW": [-2.8, -0.1, 1.8], "RPBE": [-2.5, 0.1, 2.0], "range": [5.0, 4.0, 3.4], "range_without_RPBE": [4.7, 3.8, 3.2]}}, "from_the_gas": {"about": "Of an ideal gas that is trapped at every collision, and then either leaves or takes this step, on 15 sites a nm².", "collisions_per_site_and_s_at_10_Pa": [3800.0, 3500.0, 3200.0], "log10_chance_per_collision": {"rev-vdW-DF2": [0.0, 0.0, 0.0], "r²SCAN+rVV10": [0.0, 0.0, 0.0], "optB88-vdW": [0.0, 0.0, 0.0], "RPBE": [-8.2, -7.4, -6.9], "range": [8.2, 7.4, 6.9], "range_without_RPBE": [0.0, 0.0, 0.0]}}}, "in_rev-vdW-DF2": {"apart": {"SiClI3*": "I to 1 Co (×2)", "SiClI2*": "Si to 1 Co and 1 Si; I to 1 Si; I to 1 Co", "I*": "I to 1 Co and 1 Si"}, "along_the_path": {"before": {"eV_against_the_top_on_the_structures_mesh": -0.06, "parting_Si2–I4_Å": 2.48, "bonded": "I to 1 Co (×2)"}, "top": {"eV_against_the_top_on_the_structures_mesh": 0.0, "parting_Si2–I4_Å": 2.74, "bonded": "I to 1 Co (×2); I to 1 Si"}, "after": {"eV_against_the_top_on_the_structures_mesh": -0.23, "parting_Si2–I4_Å": 3.44, "bonded": "I to 1 Co (×2); I to 2 Si"}}, "at_the_top": {"bonds_to_the_slab_Å": {"I3–Co(s)": [2.65], "I4–Si(s)": [2.83], "I5–Co(s)": [2.66]}, "own_bonds_Å": {"Cl1–Si2": 2.09, "Si2–I3": 2.61, "Si2–I4": 2.74, "Si2–I5": 2.6}, "bader_charge_e": -0.19, "bader_charges_e": {"Cl1": -0.7, "Si2": 1.23, "I3": -0.24, "I4": -0.23, "I5": -0.25}, "work_function_eV": {"clean": 5.09, "with_it": 4.84}, "d_band_centre_of_the_bonded_atoms_when_clean_eV": -1.17, "largest_move_of_a_slab_atom_Å": 0.21, "wavenumbers_cm-1": "58i 15 29 35 43 52 62 62 68 85 93 115 266 286 488", "structure_Å": "Cl1 0.00 0.00 5.77; Si2 0.40 0.15 3.73; I3 -1.43 1.69 2.70; I4 2.70 0.97 2.47; I5 -0.04 -2.21 2.71; Co(s) -0.87 1.69 0.11; Si(s) 3.76 1.32 -0.12; Co(s) 0.39 -1.86 0.11"}}, "notes": ["SiClI3* is taken as it lands from the gas, with no full bond from its Si to the slab. A form with one may be much lower, and may be the one in which it lands on another face.", "In RPBE the reactant lies above the free molecule at this structure, so that method's rates here mean little."], "run_times": ["a search for a fragment's poses with the learned potential PET-MAD (95 atoms): 876 s on 16 vCPUs (AMD EPYC).", "a search for a step's saddles with the learned potential PET-MAD (95 atoms): 1,471 s on 16 vCPUs (AMD EPYC).", "rev-vdW-DF2 search for a saddle and its ends in our DFT code, with the learned potential PET-MAD choosing the steps, 2 runs (95 atoms): 578 to 635 s each on 16 vCPUs (AMD EPYC, Intel Xeon).", "rev-vdW-DF2 relaxation of a slab in our DFT code (90 atoms): 25 s on 16 vCPUs (AMD EPYC).", "rev-vdW-DF2 single point on a slab in our DFT code, with a search for lower electronic states, 3 runs (90 to 95 atoms): 54 to 509 s each on 16 vCPUs (AMD EPYC, Intel Xeon).", "r²SCAN+rVV10 single point on a slab in our DFT code, with a search for lower electronic states, 2 runs (90 to 95 atoms): 262 to 280 s each on 16 vCPUs (AMD EPYC, Intel Xeon).", "optB88-vdW single point on a slab in our DFT code, with a search for lower electronic states, 2 runs (90 to 95 atoms): 86 to 100 s each on 16 vCPUs (AMD EPYC, Intel Xeon).", "RPBE single point on a slab in our DFT code, with a search for lower electronic states, 2 runs (90 to 95 atoms): 58 to 65 s each on 16 vCPUs (AMD EPYC).", "searches for saddles and their ends with a learned potential, and not DFT (95 atoms): 25 s on one shared H100.", "rev-vdW-DF2 force constants of an adsorbate by finite differences in our DFT code (95 atoms): 576 s on 16 vCPUs (Intel Xeon)."]}